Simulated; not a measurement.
{"material": "amorphous SiO₂/largely crystalline HfO₂ with an oxide layer of 75% Tb and 25% Pr", "family": "dipole layers between amorphous silica and largely crystalline hafnia", "design": {"dopant": "Pr", "codopant": "Tb", "share": 75}, "added_cations_1e14_per_cm2": {"Pr": 1.81, "Tb": 5.44}, "method": "Learned potentials made this structure. NEP89 quenched the two films, and PET-MAD relaxed them, and then, with every mass set to 25 u, melted the middle of the stack at 5000 K, held it at 3200 K for 4.5 ps, cooled it to 1400 K in 9 ps and then to 100 K, and relaxed it. r²SCAN in our DFT code at 500 eV (PAW, Γ point, dipole correction) then relaxed it for up to 12 steps, towards 0.12 eV/Å. Atoms tagged 0 stayed where the potentials put them, and those tagged 2 moved as one body. The undoped stacks' and crystalline oxides' values were calculated beforehand in our DFT code, with the same PAW files. A threshold shift is the vacuum step of a blank, which is the same stack with a layer of HfO₂, less this stack's. The learned potential is poor for open 4f shells, so it melted La in place of Pr, and only the DFT relaxation tells the two apart. There Pr is trivalent, with its 4f electrons held in the core, so their levels are left out of the gap. The learned potential is poor for open 4f shells, so it melted Y in place of Tb, and only the DFT relaxation tells the two apart. There Tb is trivalent, with its 4f electrons held in the core, so their levels are left out of the gap.", "check_against_measurements": "This method missed its check: for six elements, differences between mean shifts were 0.32 V off, where 0.25 was allowed and predicting no change gives 0.44. That supports a large change's direction, and not its size. The other quantities are unchecked. No measured shift was compared for Pr. No measured shift was compared for Tb.", "limits": "There is no silicon channel, gate metal or fixed charge, and the layer was put at the interface by hand. The potentials have no explicit long-range electrostatics. PET-MAD's energies favour large dipoles more than r²SCAN's do, so it probably exaggerates differences between layers. The slab's free faces can set its gap. The melt's height is fixed by an assumed volume for each oxide, which the added thickness mostly repeats.", "note": "This is one small glass. Its step scatters from glass to glass by 0.6 to 1.2 V, depending on the layer, so only the mean of many is a prediction. A state's shares are as our DFT code divides it among the atoms, and another division would give other shares.", "caution": "Some of these results are doubtful; see the notes after them.", "zero_of_the_shifts": "The blank only adds HfO₂ to HfO₂, which should shift nothing, yet its vacuum step lies 0.26 ± 0.05 V from that of the stack with no layer, for an unknown cause. So the zero of these shifts is unsure by about that much, and those from the blank were mostly more negative than the measured ones.", "threshold_shift_of_all_cells_V": {"mean": -0.464, "standard_error": 0.074, "cells": 128, "mean_from_the_stack_with_no_layer": -0.199}, "r2SCAN": {"vacuum_step_hafnia_less_silica_eV": -1.446, "slab_gap_eV": 4.186, "highest_filled_state_shares": {"O": 0.95, "Si": 0.02, "Hf": 0.0, "Tb": 0.01, "Pr": 0.02}, "lowest_empty_state_shares": {"O": 0.4, "Si": 0.0, "Hf": 0.6, "Tb": 0.0, "Pr": 0.0}, "threshold_shift_V": 0.496, "largest_force_left_eV_per_angstrom": 0.117, "dopants": {"Pr": {"effective_coordination_number": 4.59, "oxygen_bond_angstrom": 2.413, "share_of_its_oxygens_on_Si": 0.45, "share_of_its_oxygens_on_Hf": 0.55}, "Tb": {"effective_coordination_number": 4.89, "oxygen_bond_angstrom": 2.23, "share_of_its_oxygens_on_Si": 0.67, "share_of_its_oxygens_on_Hf": 0.38}}, "Si_O_Si_bridges": 39, "oxygens_on_one_Si": 18, "O_O_bonds": 0}, "structure_from_the_learned_potentials": {"cell_angstrom": [10.5, 10.5, 29.0], "elements": "O O O O Si O O Si O O O Si O O Si O O Si O O O O O O O O O O Si O Si O Si O O Si O Si O O O O Si O Si O O Si O O Si Si Si O O Si O O O O O Si Si O Si Si O Si Si Si O O O O O O O O O O Hf Hf Hf Hf Hf O Hf O O Hf Hf O O O O O O O O Hf O O O Hf Hf O Hf O O Hf Hf O Hf O O Hf O O O O O O Hf O O Hf Hf Hf O O Hf Hf Hf O Hf O O O O O O O O O O O Tb Pr O O Tb O O O O Pr O Tb O O Tb Tb Tb O", "tags": "01000010101100001000110010110110011101110110101010101000111111100011011021212121222121112212122222112212122111122221211112211211211122221111122111111111111111111111", "positions_angstrom": [[1.927, 1.31, 7.492], [6.504, 6.973, 12.076], [3.949, 4.829, 5.721], [0.362, 1.265, 5.371], [1.901, 1.433, 5.859], [4.692, 8.739, 5.237], [4.339, 3.023, 12.572], [2.369, 4.428, 5.851], [9.763, 0.77, 11.829], [0.579, 6.617, 7.294], [1.021, 6.478, 11.802], [6.317, 4.768, 15.131], [9.398, 4.539, 7.072], [5.057, 4.369, 7.921], [8.849, 8.543, 5.916], [2.846, 0.21, 5.345], [0.293, 8.962, 11.619], [0.757, 1.27, 8.608], [10.086, 7.746, 5.195], [2.122, 8.178, 5.716], [8.589, 5.567, 11.721], [2.766, 7.257, 15.531], [7.41, 8.107, 5.284], [7.438, 3.297, 8.297], [5.201, 2.786, 9.948], [5.612, 6.641, 6.53], [4.721, 7.79, 9.132], [2.228, 7.898, 9.966], [5.364, 5.053, 6.49], [2.224, 3.808, 11.184], [5.248, 2.26, 11.5], [6.166, 9.104, 7.355], [8.04, 3.655, 6.82], [6.123, 3.799, 16.438], [0.238, 4.939, 9.425], [8.852, 8.141, 9.104], [9.86, 1.13, 7.804], [10.076, 10.156, 10.722], [4.447, 0.789, 11.635], [0.731, 2.481, 9.648], [2.357, 2.89, 5.297], [8.841, 9.625, 9.814], [7.354, 6.172, 10.921], [6.804, 4.389, 6.009], [0.768, 3.857, 10.528], [1.598, 4.3, 7.306], [4.11, 8.776, 11.467], [5.981, 8.136, 6.047], [6.541, 9.573, 12.113], [1.528, 5.65, 5.096], [5.224, 9.913, 11.226], [9.491, 1.085, 6.217], [6.078, 3.856, 9.095], [8.904, 10.156, 5.765], [3.611, 9.394, 7.543], [0.962, 7.053, 5.777], [7.491, 4.01, 14.285], [10.225, 7.483, 9.611], [7.662, 7.247, 9.715], [0.83, 0.052, 9.708], [6.54, 4.976, 10.174], [6.758, 8.239, 13.077], [3.756, 7.564, 10.406], [8.875, 8.168, 7.49], [4.966, 9.235, 8.434], [0.256, 5.11, 7.81], [3.983, 6.153, 11.021], [1.694, 5.978, 15.385], [3.306, 9.262, 5.943], [0.849, 7.642, 10.743], [5.456, 10.2, 9.625], [8.444, 2.309, 5.996], [2.571, 6.612, 23.842], [2.568, 0.624, 20.169], [2.566, 1.362, 23.845], [0.617, 0.354, 18.104], [6.068, 9.052, 23.901], [9.537, 2.735, 19.979], [4.316, 1.402, 21.891], [6.108, 0.186, 20.215], [9.569, 5.24, 22.37], [4.319, 2.655, 23.475], [0.82, 7.904, 23.472], [4.824, 7.155, 15.604], [7.817, 7.904, 23.472], [9.503, 0.212, 20.176], [0.769, 7.022, 19.714], [5.552, 8.254, 14.182], [7.818, 1.404, 21.89], [0.819, 2.654, 23.473], [2.551, 4.507, 18.315], [2.569, 9.052, 23.904], [1.204, 3.099, 18.742], [0.82, 4.126, 22.084], [0.815, 1.403, 21.889], [2.569, 3.803, 23.902], [9.567, 6.608, 23.843], [7.816, 6.654, 21.888], [9.502, 9.393, 16.168], [0.698, 1.476, 19.758], [6.067, 6.611, 23.842], [9.569, 3.8, 23.896], [2.637, 5.495, 20.191], [2.571, 10.49, 22.376], [6.156, 9.499, 18.422], [6.068, 1.362, 23.845], [6.068, 5.241, 22.371], [4.462, 5.685, 18.118], [9.534, 5.575, 20.278], [7.852, 6.871, 19.74], [4.419, 1.478, 19.739], [7.818, 9.377, 22.085], [6.069, 10.491, 22.375], [9.569, 9.048, 23.896], [6.069, 3.802, 23.899], [7.816, 1.611, 19.78], [4.316, 6.652, 21.886], [10.35, 3.634, 11.881], [5.995, 8.021, 19.794], [4.538, 0.25, 18.164], [6.064, 5.474, 20.223], [4.318, 4.125, 22.085], [4.318, 7.903, 23.472], [7.756, 0.32, 18.125], [6.771, 6.26, 15.716], [7.819, 2.655, 23.473], [9.55, 9.527, 18.303], [9.629, 4.226, 18.547], [4.319, 9.375, 22.086], [6.074, 2.728, 20.023], [6.037, 4.184, 18.555], [4.325, 6.819, 19.786], [9.57, 10.49, 22.373], [0.822, 9.377, 22.086], [2.569, 5.24, 22.372], [7.818, 4.127, 22.083], [4.954, 8.407, 17.139], [0.596, 8.21, 18.011], [7.756, 2.985, 18.272], [9.505, 8.094, 19.91], [4.067, 3.133, 18.61], [9.569, 1.358, 23.845], [0.818, 6.651, 21.888], [0.693, 5.605, 18.365], [1.384, 0.512, 13.909], [4.886, 5.277, 14.507], [8.089, 2.574, 16.115], [2.498, 9.405, 17.569], [8.225, 8.238, 13.826], [8.805, 1.418, 14.412], [3.466, 4.978, 12.62], [6.765, 1.973, 11.814], [0.112, 6.502, 15.281], [7.874, 5.495, 18.29], [7.838, 8.2, 17.974], [2.067, 1.46, 12.186], [2.734, 8.015, 19.457], [8.698, 7.374, 16.034], [1.773, 5.178, 13.968], [2.254, 4.899, 16.435], [9.902, 10.139, 14.102], [10.206, 5.587, 13.127], [8.516, 2.591, 12.627], [9.638, 3.829, 16.618]]}, "structure_after_r2SCAN": {"cell_angstrom": [10.5, 10.5, 29.0], "elements": "O O O O Si O O Si O O O Si O O Si O O Si O O O O O O O O O O Si O Si O Si O O Si O Si O O O O Si O Si O O Si O O Si Si Si O O Si O O O O O Si Si O Si Si O Si Si Si O O O O O O O O O O Hf Hf Hf Hf Hf O Hf O O Hf Hf O O O O O O O O Hf O O O Hf Hf O Hf O O Hf Hf O Hf O O Hf O O O O O O Hf O O Hf Hf Hf O O Hf Hf Hf O Hf O O O O O O O O O O O Tb Pr O O Tb O O O O Pr O Tb O O Tb Tb Tb O", "tags": "01000010101100001000110010110110011101110110101010101000111111100011011021212121222121112212122222112212122111122221211112211211211122221111122111111111111111111111", "positions_angstrom": [[1.927, 1.31, 7.492], [6.596, 6.898, 12.059], [3.949, 4.829, 5.721], [0.362, 1.265, 5.371], [1.901, 1.433, 5.859], [4.692, 8.739, 5.237], [4.31, 2.908, 12.506], [2.369, 4.428, 5.851], [9.711, 0.878, 11.652], [0.579, 6.617, 7.294], [0.844, 6.51, 11.712], [6.554, 4.861, 15.017], [9.398, 4.539, 7.072], [5.057, 4.369, 7.921], [8.849, 8.543, 5.916], [2.846, 0.21, 5.345], [0.211, 9.037, 11.6], [0.757, 1.27, 8.608], [10.086, 7.746, 5.195], [2.122, 8.178, 5.716], [8.563, 5.266, 11.666], [2.941, 7.483, 15.447], [7.41, 8.107, 5.284], [7.438, 3.297, 8.297], [5.188, 2.697, 9.886], [5.612, 6.641, 6.53], [4.715, 7.788, 9.107], [2.259, 8.037, 10.079], [5.364, 5.053, 6.49], [2.362, 3.876, 11.061], [5.26, 2.178, 11.441], [6.166, 9.104, 7.355], [8.04, 3.655, 6.82], [6.318, 3.8, 16.246], [0.23, 4.935, 9.416], [8.86, 8.119, 9.092], [9.86, 1.13, 7.804], [10.014, 10.193, 10.64], [4.486, 0.698, 11.606], [0.81, 2.478, 9.659], [2.357, 2.89, 5.297], [8.77, 9.607, 9.781], [7.393, 6.043, 10.906], [6.804, 4.389, 6.009], [0.877, 3.901, 10.5], [1.598, 4.3, 7.306], [4.258, 8.677, 11.509], [5.981, 8.136, 6.047], [6.655, 9.524, 12.089], [1.528, 5.65, 5.096], [5.319, 9.845, 11.229], [9.491, 1.085, 6.217], [6.055, 3.812, 9.08], [8.904, 10.156, 5.765], [3.611, 9.394, 7.543], [0.962, 7.053, 5.777], [7.803, 4.208, 14.205], [10.306, 7.592, 9.519], [7.771, 7.106, 9.71], [0.813, 0.031, 9.663], [6.463, 4.916, 10.191], [6.881, 8.178, 13.039], [3.778, 7.564, 10.4], [8.875, 8.168, 7.49], [4.966, 9.235, 8.434], [0.256, 5.11, 7.81], [3.955, 6.114, 10.91], [1.896, 6.19, 15.214], [3.306, 9.262, 5.943], [0.83, 7.735, 10.737], [5.514, 10.16, 9.63], [8.444, 2.309, 5.996], [2.903, 6.948, 23.496], [2.88, 0.888, 19.868], [2.899, 1.699, 23.499], [0.978, 0.639, 17.748], [6.401, 9.388, 23.555], [9.9, 3.034, 19.641], [4.648, 1.738, 21.545], [6.426, 0.493, 19.873], [9.902, 5.577, 22.024], [4.651, 2.991, 23.129], [1.152, 8.24, 23.126], [4.992, 7.15, 15.657], [8.15, 8.241, 23.126], [9.804, 0.539, 19.818], [1.093, 7.332, 19.393], [5.744, 8.242, 14.208], [8.15, 1.741, 21.544], [1.151, 2.99, 23.127], [2.858, 4.791, 18.031], [2.902, 9.388, 23.558], [1.564, 3.386, 18.472], [1.153, 4.462, 21.738], [1.147, 1.739, 21.543], [2.901, 4.14, 23.556], [9.9, 6.945, 23.497], [8.148, 6.99, 21.542], [9.691, 9.59, 15.928], [1.026, 1.748, 19.417], [6.399, 6.947, 23.496], [9.901, 4.136, 23.55], [3.024, 5.82, 19.861], [2.903, 10.827, 22.03], [6.447, 9.828, 18.152], [6.401, 1.698, 23.499], [6.401, 5.577, 22.026], [4.746, 5.976, 17.709], [9.886, 5.882, 19.966], [8.235, 7.205, 19.394], [4.701, 1.718, 19.417], [8.151, 9.714, 21.739], [6.401, 10.827, 22.029], [9.902, 9.385, 23.55], [6.402, 4.139, 23.553], [8.15, 2.002, 19.466], [4.649, 6.988, 21.54], [10.555, 3.642, 11.897], [6.315, 8.361, 19.553], [4.806, 0.535, 17.815], [6.447, 5.794, 19.78], [4.651, 4.461, 21.739], [4.651, 8.239, 23.126], [8.025, 0.815, 17.735], [6.933, 6.303, 15.732], [8.151, 2.991, 23.127], [9.894, 9.836, 17.959], [10.028, 4.521, 18.187], [4.651, 9.712, 21.74], [6.334, 2.983, 19.735], [6.194, 4.386, 18.28], [4.662, 7.196, 19.403], [9.903, 10.826, 22.027], [1.155, 9.713, 21.74], [2.901, 5.576, 22.026], [8.15, 4.463, 21.738], [5.138, 8.558, 17.09], [0.883, 8.493, 17.694], [8.061, 3.576, 18.135], [9.845, 8.428, 19.612], [4.345, 3.403, 18.356], [9.901, 1.694, 23.499], [1.15, 6.988, 21.542], [1.094, 5.912, 18.041], [1.433, 0.568, 13.735], [5.124, 5.336, 14.382], [8.331, 2.593, 16.002], [2.808, 9.638, 17.188], [8.384, 8.135, 13.693], [8.87, 1.535, 14.21], [3.662, 4.959, 12.583], [6.774, 1.966, 11.772], [0.305, 6.621, 15.217], [8.68, 6.113, 17.773], [8.086, 8.634, 17.761], [2.164, 1.52, 11.978], [3.033, 8.33, 19.147], [8.897, 7.487, 15.942], [1.928, 5.455, 13.77], [2.588, 5.055, 16.129], [9.967, 10.235, 13.84], [10.212, 5.574, 13.155], [8.559, 2.748, 12.451], [10.014, 3.787, 16.373]]}, "notes_on_the_results": {"known_limit": "Where our DFT code holds a lanthanide's 4f shell in the core, it uses pslibrary's PAW files with an added f projector. That projector was set by agreement with VASP, so a repeat in VASP isn't wholly independent. "}, "run_times": ["melt and quench of 2 cells with the learned potential PET-MAD, 64 runs (164 atoms): 2,642 to 5,636 s each on 4 vCPUs (AMD EPYC, Intel Xeon).", "r²SCAN relaxation in our DFT code, 128 runs (164 atoms): 145 to 1,518 s each on 16 vCPUs (AMD EPYC, Intel Xeon).", "HSE06 single point in our DFT code, 4 runs (164 atoms): 459 to 726 s each on 16 vCPUs (AMD EPYC)."]}